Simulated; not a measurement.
{"formula": "BaCu2GeSe4", "space_group": "P3_121", "property": "point defect", "of": {"defect": "interstitial H"}, "method": {"name": "r²SCAN+rVV10 supercell at one k-point, searched from several starting structures in PBEsol, corrected for its size, and set against HSE06's band edges", "program": "VASP 6.6.1, with our DFT code for the band edges and the permittivity, and pydefect 0.10.1 for the correction", "known_error": "Hydrogen's levels were 0.07 eV from measured ones on average in eight semiconductors; formation energies were 0.5 eV off for Schottky and Frenkel pairs, nearly all in halides, and a like calculation of neutral oxygen vacancies was 0.8 eV off."}, "notes": ["Charges from +1 to −1 were calculated, in a supercell of 72 atoms whose images lie 11.2 Å apart. There, at one mean-value k-point, away from Γ, VASP relaxed 13 defect structures with PBEsol, and then, with r²SCAN+rVV10, the best at each charge that the defect held. A relaxation stops, often at its first step in the second functional, once it is predicted to gain under 4 meV more in the first or 8 meV in the second, and that gain is counted. One that runs out of steps may have up to 50 meV left. The size correction (after Kumagai and Oba) uses a static permittivity of 11.7 to 11.9 by axis.", "H₂ is taken as no richer than at 1000 K and 1 bar, and all else is at 0 K.", "Only its likeliest places were calculated, so a lower one may have been missed. Only the nearest neighbours are listed, so longer bonds may be left out.", "The remaining notes are on the crystal's structure and ground state.", "r²SCAN+rVV10 puts Cu's and Ag's filled d levels too high, so such a compound's gap is typically 0.6 to 1.1 eV too narrow, and can close."], "values": {"host_band_gap_eV": 1.67, "stable_charges": [1, -1], "further_charges_may_be_stable": true, "transition_levels": [{"charges": "+1/-1", "above_valence_band_eV": 0.65, "below_conduction_band_eV": 1.02}], "formation_energy_with_fermi_level_at_valence_band_top_eV": {"+1": 1.09, "0": 1.77, "-1": 2.39}, "formation_energy_with_fermi_level_in_mid_gap_eV": 1.55, "growth_for_these_energies": {"favours_the_defect": "most", "chemical_potentials_from_elements_at_0_K_eV": {"H": -0.71}, "in_equilibrium_with": ["H₂ gas at 1000 K and 1 bar"]}, "capture_of_a_carrier": {"charge_before": 1, "captures": "electron", "zero_phonon_line_eV": 0.99, "relaxation_energy_eV": 0.92, "mean_phonon_energy_meV": null, "huang_rhys_factor": null, "classical_barrier_to_nonradiative_capture_eV": null, "emission_peak_if_radiative_eV": null, "emission_width_at_300_K_eV": null}}, "structure": {"cell": {"a": 6.493, "c": 16.159}, "sites": [["Ba", "3a", 0.4508, 0, "1/3"], ["Cu", "6c", 0.0752, 0.4289, 0.4217], ["Ge", "3b", 0.2866, 0, "5/6"], ["Se", "6c", 0.0372, 0.5317, 0.0517], ["Se", "6c", 0.1054, 0.7706, 0.4965]], "relaxed_in": "r²SCAN+rVV10", "starting_structure": "a calculated one from the Materials Project"}, "ground_state": {"method": "r²SCAN+rVV10", "program": "our DFT code", "energy_above_hull_meV_per_atom": 10, "magnetic_order": "none"}, "notes_on_the_results": {"notes": ["Aligned by the mean electrostatic potential, HSE06's valence-band top lies 0.51 eV below r²SCAN+rVV10's, and its conduction-band bottom 0.28 eV above r²SCAN+rVV10's, whose gap is 0.87 eV with the supercell's settings. Unless it is said below, a deep level stays put while those edges move, so its depth changes by that edge's shift.", "The level (+1/−1) takes more than one electron at once, but there the charge 0 lies 0.03 eV higher, so near that a negative U isn't shown.", "At a charge of +1, it has 1 Se at 1.56 Å and 1 Cu at 1.76 Å. At a charge of −1, it has 1 Cu at 1.59 Å, and one Cu atom has moved 1.3 Å towards it.", "At a charge of +1 the defect can capture an electron from the conduction-band bottom, which frees 0.99 eV. The atoms then rearrange, by 12.0 amu^½ Å in mass-weighted distance, and give 0.92 eV to phonons, so the emission peaks at 0.06 eV. Of that relaxation, 0.03 eV is the correction for the cell's size, mostly for the ions' polarisation beyond it. The motion and its forces are only those within the cell. An atom moves by 1.5 Å or more, so that distance is too long if a like site lies nearer. By the forces that set off that motion, the phonons' mean energy is 8 meV, and so the Huang–Rhys factor is 119. That makes the band 0.20 eV wide at half its height in the cold, and 0.52 eV at 300 K. The two states' parabolas cross 0.00 eV up, which is the classical barrier to capture without light. Any error in HSE06's gap passes into these energies. This capture is at the level (+1/0), 0.68 eV above the valence-band top and 0.99 eV below the conduction-band bottom. That isn't among the levels above, since the state at a charge of 0 misses being stable by 0.03 eV where it comes nearest. In that state, with one unpaired electron and 31% of the atoms' spin on one Cu, it has 1 Cu at 1.58 Å, and one Cu atom has moved 1.1 Å towards it. One pair of parabolas doesn't describe so long a move, so the phonons' energy, the Huang–Rhys factor and the barrier can't be trusted. By these energies so much of what the capture frees goes to phonons that it would hardly give light, so its peak and width are only for information. In our tests in GaN, this method's emission peaks were 0.15 to 0.9 eV too low."]}, "run_times": {"this_property": ["Our DFT code, r²SCAN single point, 2 runs (24 atoms): 37 s (36 k-points) and 69 s (72 k-points) on 4 vCPUs (AMD EPYC).", "Our DFT code, r²SCAN single point with band energies, 2 runs (24 atoms, 50 k-points): 24 s (bands at 7 k-points) and 50 s (bands at 51 k-points) on 16 vCPUs (AMD EPYC).", "Our DFT code, r²SCAN single point with band energies (24 atoms, 50 k-points, bands at 3 k-points): 61 s on 4 vCPUs (AMD EPYC).", "Our DFT code, HSE06 single point with band energies (24 atoms, 36 k-points, bands at 3 k-points): 4.2 min on 32 vCPUs (AMD EPYC).", "Our DFT code, r²SCAN single point with band energies (24 atoms, 50 k-points, bands at 4 k-points): 36 s on 4 vCPUs (AMD EPYC).", "Our DFT code, r²SCAN DFPT Γ-point phonons, permittivity and Born charges with their ground state (24 atoms, 50 k-points, 147-point k-mesh for the density and further k-points of its own for the field's response): 8.6 min on 16 vCPUs (AMD EPYC).", "pydefect, finite-size charge corrections, 19 runs: 2 to 5 s each on 4 vCPUs, summing to 51 s.", "Its runs, timed or not, include those on the perfect crystal, and any on an element, but not those behind its hull of competing phases."]}}